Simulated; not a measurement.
{"formula": "Sn3N4", "space_group": "Fd-3m", "property": "point defect", "of": {"defect": "Al on Sn's site", "site": ["Sn", "16d", 0.5, 0.5, 0.5]}, "method": {"name": "DD-RSH-CAM supercell at one k-point, with the atoms held where r²SCAN left them after a search in PBEsol, and corrected for its size", "program": "VASP 6.6.1, with our DFT code for the band gap and the permittivities, and pydefect 0.10.1 for the correction", "known_error": "Four deep acceptors' levels were 0.4 to 1.2 eV deeper than measured."}, "notes": ["VASP then ran DD-RSH-CAM on four of the defect's structures and on the perfect cell, with the atoms held. Those are the states that were stable in r²SCAN or might become so, and the hybrid hasn't tested any other charge. The valence-band top is the perfect cell's highest level, moved by r²SCAN's step from its k-point to the true top, and the gap of 1.7 eV is DD-RSH-CAM's by our DFT code. These values leave out spin–orbit coupling, which hardly changes the ground state's gap. DD-RSH-CAM's share of exact exchange falls from 100% at short range to 14% at long range, which is the inverse of the crystal's electronic permittivity, and is half way between at 0.3 Å."], "caution": "Some of these results are doubtful; see the notes after them.", "values": {"stable_charges": null, "transition_levels": null}, "structure": {"origin_choice": 2, "cell": {"a": 9.037}, "sites": [["Sn", "8a", 0.125, 0.125, 0.125], ["Sn", "16d", 0.5, 0.5, 0.5], ["N", "32e", 0.259, 0.259, 0.259]], "relaxed_in": "r²SCAN", "starting_structure": "a calculated one from the Materials Project"}, "ground_state": {"method": "r²SCAN", "program": "our DFT code", "energy_above_hull_meV_per_atom": 89, "magnetic_order": "none"}, "notes_on_the_results": {"notes": ["Charges from +1 to −1 were calculated, in a supercell of 84 atoms whose images lie 11.1 Å apart. There, at one mean-value k-point, away from Γ, VASP relaxed nine defect structures with PBEsol, and then, with r²SCAN, the best at each charge that the defect held. A relaxation stops, often at its first step in the second functional, once it is predicted to gain under 4 meV more in the first or 8 meV in the second, and that gain is counted. One that runs out of steps may have up to 50 meV left. The size correction (after Kumagai and Oba) uses a static permittivity of 15.4. Of two sites it is on the one that is lowest at a charge of −1, by 0.32 eV in PBEsol. Its other charges were started only there, and on another site its levels may differ.", "Its levels in DD-RSH-CAM aren't settled, since at a charge of +1 a carrier has a wide orbital, which in so small a cell gains up to 0.2 eV too much by exchange with itself.", "Counting from the valence-band top, the study from r²SCAN's energies, in HSE06's gap of 1.6 eV, has (0/−1) at 0.27 eV. That puts (0/−1) 1.37 eV below HSE06's conduction-band bottom. That study's energy at a charge of 0 isn't plain r²SCAN's, whose self-interaction tends to spread a carrier. The trapped hole's energy is taken from its orbital, as calculated in the same structure without that carrier.", "These further numbers aren't settled. By DD-RSH-CAM's own states, at +1, 0 and −1, (+1/0) lies 0.11 eV above the valence-band top, and (0/−1) lies 0.51 eV above the valence-band top. The energy of so spread a hole depends on the cell. At its one k-point, the perfect crystal's highest filled level lies 0.04 eV below the valence-band top, and the hole gains up to 0.24 eV by exchange with itself. At a charge of 0 another structure lies 0.01 eV lower, but there a carrier has a wide orbital, which in so small a cell gains too much by exchange with itself.", "The remaining notes are on the crystal's structure and ground state.", "At its size, the gap in r²SCAN is typically 20 to 40% too narrow, by our tests, and can be under half the real one."]}, "run_times": {"this_property": ["Our DFT code, r²SCAN DFPT permittivity and Born charges with their ground state (14 atoms, 5×5×5 k-mesh, 7×7×7 k-mesh for the density and further k-points of its own for the field's response): 28 s on 4 vCPUs (AMD EPYC 9R05).", "Our DFT code, RPA@r²SCAN dielectric matrix at one q-point with its ground state (14 atoms, 4 k-points, 770 empty bands, 150 eV screening cutoff): 9 s on 16 vCPUs (Intel Xeon).", "Our DFT code, DD-RSH-CAM single point (14 atoms, 5×5×5 k-mesh): 25 s on 16 vCPUs (AMD EPYC).", "Our DFT code, DD-RSH-CAM's screened stand-in single point with band energies (14 atoms, 5×5×5 k-mesh, bands at 1 k-point): 39 s on 16 vCPUs (AMD EPYC).", "Our DFT code, HSE06 single point with band energies (14 atoms, 5×5×5 k-mesh, bands at 1 k-point): 50 s on 16 vCPUs (AMD EPYC).", "Our DFT code, r²SCAN single point with band energies (14 atoms, 5×5×5 k-mesh, bands at 4 k-points): 6 s on 4 vCPUs (AMD EPYC).", "Our DFT code, r²SCAN DFPT Γ-point phonons, permittivity and Born charges with their ground state (14 atoms, 5×5×5 k-mesh, 7×7×7 k-mesh for the density and further k-points of its own for the field's response): 85 s on 4 vCPUs (AMD EPYC 9R45).", "pydefect, finite-size charge corrections, 14 runs: 2 to 3 s each on 4 vCPUs, summing to 30 s.", "Its runs, timed or not, include those on the perfect crystal, and the semilocal search for the defect's structures."]}}